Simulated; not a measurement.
{"material": "amorphous Zn₀.₆Sc₀.₄O₁.₂ on GaN", "family": "amorphous insulators on GaN and silicon carbide", "design": {"channel": "GaN", "host": "Zn", "guest": "Sc", "share": 0.4, "nitrogen": 0}, "what": "one periodic stack of amorphous Zn₀.₆Sc₀.₄O₁.₂ and GaN(0001), with two interfaces", "formula": "Ga120Sc24Zn36H18N120O81", "method": "Quenched from the melt with the learned potential PET-MAD, and partly relaxed in r²SCAN with the channel's inner planes held. The barriers use this stack's line-up, HSE06 edges for the channel, and dielectric-dependent PBE0 edges for the vibrating glass. The channel is two mirrored halves, whose backs are capped with hydrogen and face each other across a gap.", "check_against_measurements": {"summary": "Barriers for holes were compared with 18 photoemission values from three groups, mostly of simple oxides on GaN. A change of insulator within one group's values was 0.63 eV off, against 1.03 eV for predicting no change, but among the metal oxides alone it was hardly better than predicting no change. Barriers for electrons failed the same check (1.6 eV off, no better than no change), and oxynitrides, the interface's own dipole and the other properties are unchecked.", "properties": {"barrier for holes": {"bar": "missed, with an error in a change of 0.63 eV, where 0.5 was allowed and predicting no change gives 1.03", "least_change_taken_as_resolved": "0.65 eV"}}, "failed": {"barrier for electrons": "an error in a change of 1.63 eV, against a bar of 0.50 and 1.60 for predicting no change"}}, "known_limit": "Against 12 measured cases on GaN and SiC, ten of this method's conduction edges were within about 0.8 eV, as often high as low. MgO's was about 3 eV too low, and that of an oxide of Al and Ti 1.5 eV too high. So a change in the barrier for electrons between insulators was no better than predicting none.", "caveats": ["By our own rule, a cell is partly crystallised if its cations' strongest Bragg peak is over half a perfect crystal's. Glassy ones have 0.15 to 0.4 of it, and some lie between.", "The hybrid's gaps of these glasses can miss those of real films by about 2 eV either way. Silica's is 9.9 eV against a measured 8.9 (Afanas'ev and Stesmans, 2000), and MgO's barriers on GaN are 2.3 eV for holes and 0.1 for electrons, against a measured 1.2 and 2.8 (Supardan and colleagues, 2019)."], "against_photoemission": "This very pair wasn't compared. In the check's ZnO on GaN, the barrier for holes is 0.71 eV below one group's measured value. This design may miss by another amount.", "quench_ps": 14.1, "partly_crystallised": false, "strongest_bragg_peak_of_the_cations": 0.38, "barriers_ev": {"electrons": 0.652, "holes": 0.574}, "r2scan_gap_at_one_k_point_ev": 2.244, "largest_force_left_ev_angstrom": 0.211, "structure_from_learned_potential": {"lattice_angstrom": [[9.567, 5.524, 0.0], [-9.567, 5.524, 0.0], [0.0, 0.0, 49.502]], "sites_fractional": [["Ga", 0.0033, 0.5024, 0.5676], ["Ga", 0.169, 0.8336, 0.5677], ["Ga", 0.0029, 0.0004, 0.5664], ["Ga", 0.168, 0.3338, 0.5663], ["Ga", 0.3345, 0.6638, 0.5665], ["Ga", 0.338, 0.1666, 0.5679], ["Ga", 0.5019, 0.4989, 0.5659], ["Ga", 0.6697, 0.8327, 0.5658], ["Ga", 0.5023, 0.9992, 0.5672], ["Ga", 0.6691, 0.331, 0.5677], ["Ga", 0.8341, 0.6659, 0.5672], ["Ga", 0.8349, 0.1655, 0.5658], ["N", 0.1687, 0.6676, 0.5542], ["N", 0.3354, 0.9995, 0.5545], ["N", 0.1711, 0.1673, 0.5542], ["N", 0.3346, 0.4984, 0.5533], ["N", 0.501, 0.8324, 0.554], ["N", 0.5031, 0.3314, 0.5542], ["N", 0.669, 0.6655, 0.5534], ["N", 0.8367, 0.0002, 0.5533], ["N", 0.6675, 0.1651, 0.5538], ["N", 0.8349, 0.4992, 0.5545], ["N", 0.0017, 0.8322, 0.5542], ["N", 0.0014, 0.335, 0.554], ["Ga", 0.1668, 0.6669, 0.5146], ["Ga", 0.3335, 1.0, 0.5148], ["Ga", 0.1676, 0.1668, 0.5146], ["Ga", 0.3335, 0.4999, 0.5141], ["Ga", 0.5, 0.8334, 0.5145], ["Ga", 0.5004, 0.3326, 0.5146], ["Ga", 0.6672, 0.6665, 0.5142], ["Ga", 0.8339, 0.0001, 0.5141], ["Ga", 0.6665, 0.1665, 0.5144], ["Ga", 0.8335, 0.4998, 0.5148], ["Ga", 0.0003, 0.833, 0.5146], ["Ga", 0.0003, 0.3339, 0.5144], ["N", 0.0, 0.5, 0.5014], ["N", 0.1667, 0.8333, 0.5014], ["N", 0.0, 0.0, 0.5014], ["N", 0.1667, 0.3333, 0.5014], ["N", 0.3333, 0.6667, 0.5014], ["N", 0.3333, 0.1667, 0.5014], ["N", 0.5, 0.5, 0.5014], ["N", 0.6667, 0.8333, 0.5014], ["N", 0.5, 0.0, 0.5014], ["N", 0.6667, 0.3333, 0.5014], ["N", 0.8333, 0.6667, 0.5014], ["N", 0.8333, 0.1667, 0.5014], ["Ga", 0.0, 0.5, 0.4619], ["Ga", 0.1667, 0.8333, 0.4619], ["Ga", 0.0, 0.0, 0.4619], ["Ga", 0.1667, 0.3333, 0.4619], ["Ga", 0.3333, 0.6667, 0.4619], ["Ga", 0.3333, 0.1667, 0.4619], ["Ga", 0.5, 0.5, 0.4619], ["Ga", 0.6667, 0.8333, 0.4619], ["Ga", 0.5, 0.0, 0.4619], ["Ga", 0.6667, 0.3333, 0.4619], ["Ga", 0.8333, 0.6667, 0.4619], ["Ga", 0.8333, 0.1667, 0.4619], ["N", 0.1667, 0.6667, 0.4489], ["N", 0.3333, 1.0, 0.4489], ["N", 0.1667, 0.1667, 0.4489], ["N", 0.3333, 0.5, 0.4489], ["N", 0.5, 0.8333, 0.4489], ["N", 0.5, 0.3333, 0.4489], ["N", 0.6667, 0.6667, 0.4489], ["N", 0.8333, 1.0, 0.4489], ["N", 0.6667, 0.1667, 0.4489], ["N", 0.8333, 0.5, 0.4489], ["N", 0.0, 0.8333, 0.4489], ["N", 1.0, 0.3333, 0.4489], ["Ga", 0.1667, 0.6667, 0.4094], ["Ga", 0.3333, 1.0, 0.4094], ["Ga", 0.1667, 0.1667, 0.4094], ["Ga", 0.3333, 0.5, 0.4094], ["Ga", 0.5, 0.8333, 0.4094], ["Ga", 0.5, 0.3333, 0.4094], ["Ga", 0.6667, 0.6667, 0.4094], ["Ga", 0.8333, 1.0, 0.4094], ["Ga", 0.6667, 0.1667, 0.4094], ["Ga", 0.8333, 0.5, 0.4094], ["Ga", 0.0, 0.8333, 0.4094], ["Ga", 1.0, 0.3333, 0.4094], ["N", 0.0, 0.5, 0.3965], ["N", 0.1667, 0.8333, 0.3965], ["N", 0.0, 0.0, 0.3965], ["N", 0.1667, 0.3333, 0.3965], ["N", 0.3333, 0.6667, 0.3965], ["N", 0.3333, 0.1667, 0.3965], ["N", 0.5, 0.5, 0.3965], ["N", 0.6667, 0.8333, 0.3965], ["N", 0.5, 0.0, 0.3965], ["N", 0.6667, 0.3333, 0.3965], ["N", 0.8333, 0.6667, 0.3965], ["N", 0.8333, 0.1667, 0.3965], ["Ga", 0.0, 0.5, 0.3569], ["Ga", 0.1667, 0.8333, 0.3569], ["Ga", 0.0, 0.0, 0.3569], ["Ga", 0.1667, 0.3333, 0.3569], ["Ga", 0.3333, 0.6667, 0.3569], ["Ga", 0.3333, 0.1667, 0.3569], ["Ga", 0.5, 0.5, 0.3569], ["Ga", 0.6667, 0.8333, 0.3569], ["Ga", 0.5, 0.0, 0.3569], ["Ga", 0.6667, 0.3333, 0.3569], ["Ga", 0.8333, 0.6667, 0.3569], ["Ga", 0.8333, 0.1667, 0.3569], ["N", 0.1667, 0.6667, 0.344], ["N", 0.3333, 1.0, 0.344], ["N", 0.1667, 0.1667, 0.344], ["N", 0.3333, 0.5, 0.344], ["N", 0.5, 0.8333, 0.344], ["N", 0.5, 0.3333, 0.344], ["N", 0.6667, 0.6667, 0.344], ["N", 0.8333, 1.0, 0.344], ["N", 0.6667, 0.1667, 0.344], ["N", 0.8333, 0.5, 0.344], ["N", 0.0, 0.8333, 0.344], ["N", 1.0, 0.3333, 0.344], ["H", 0.3333, 1.0, 0.3234], ["H", 0.1667, 0.1667, 0.3234], ["H", 0.3333, 0.5, 0.3234], ["H", 0.5, 0.8333, 0.3234], ["H", 0.6667, 0.6667, 0.3234], ["H", 0.6667, 0.1667, 0.3234], ["H", 0.8333, 0.5, 0.3234], ["H", 0.0, 0.8333, 0.3234], ["H", 1.0, 0.3333, 0.3234], ["Ga", 0.0027, 0.5015, 0.0004], ["Ga", 0.1642, 0.832, 0.9976], ["Ga", 0.9999, 0.0005, 0.9997], ["Ga", 0.1696, 0.3356, 0.9979], ["Ga", 0.3294, 0.6684, 1.0], ["Ga", 0.3335, 0.1709, 0.9988], ["Ga", 0.5025, 0.5043, 0.9988], ["Ga", 0.6668, 0.8353, 0.0004], ["Ga", 0.5004, 0.0015, 0.0066], ["Ga", 0.6678, 0.3358, 0.001], ["Ga", 0.8382, 0.6701, 0.0001], ["Ga", 0.8388, 0.1697, 0.0003], ["N", 0.1657, 0.6701, 0.0134], ["N", 0.3319, 0.0013, 0.0117], ["N", 0.1665, 0.1687, 0.0122], ["N", 0.3353, 0.5026, 0.012], ["N", 0.4988, 0.8334, 0.0133], ["N", 0.5, 0.3367, 0.0127], ["N", 0.6685, 0.6684, 0.0126], ["N", 0.8333, 0.0007, 0.0135], ["N", 0.6692, 0.1679, 0.0132], ["N", 0.8357, 0.5018, 0.0133], ["N", 0.0032, 0.8364, 0.013], ["N", 0.0049, 0.3362, 0.013], ["Ga", 0.1663, 0.6673, 0.0524], ["Ga", 0.3306, 0.9998, 0.0525], ["Ga", 0.1663, 0.1673, 0.0518], ["Ga", 0.3334, 0.4996, 0.0518], ["Ga", 0.4998, 0.8314, 0.0532], ["Ga", 0.4997, 0.3341, 0.0521], ["Ga", 0.6669, 0.6662, 0.0521], ["Ga", 0.8338, 0.0, 0.0525], ["Ga", 0.669, 0.1685, 0.0532], ["Ga", 0.8344, 0.5009, 0.0525], ["Ga", 0.0005, 0.8337, 0.0522], ["Ga", 0.0017, 0.3342, 0.0522], ["N", 0.0, 0.5, 0.0654], ["N", 0.1667, 0.8333, 0.0654], ["N", 0.0, 0.0, 0.0654], ["N", 0.1667, 0.3333, 0.0654], ["N", 0.3333, 0.6667, 0.0654], ["N", 0.3333, 0.1667, 0.0654], ["N", 0.5, 0.5, 0.0654], ["N", 0.6667, 0.8333, 0.0654], ["N", 0.5, 0.0, 0.0654], ["N", 0.6667, 0.3333, 0.0654], ["N", 0.8333, 0.6667, 0.0654], ["N", 0.8333, 0.1667, 0.0654], ["Ga", 0.0, 0.5, 0.1049], ["Ga", 0.1667, 0.8333, 0.1049], ["Ga", 0.0, 0.0, 0.1049], ["Ga", 0.1667, 0.3333, 0.1049], ["Ga", 0.3333, 0.6667, 0.1049], ["Ga", 0.3333, 0.1667, 0.1049], ["Ga", 0.5, 0.5, 0.1049], ["Ga", 0.6667, 0.8333, 0.1049], ["Ga", 0.5, 0.0, 0.1049], ["Ga", 0.6667, 0.3333, 0.1049], ["Ga", 0.8333, 0.6667, 0.1049], ["Ga", 0.8333, 0.1667, 0.1049], ["N", 0.1667, 0.6667, 0.1179], ["N", 0.3333, 1.0, 0.1179], ["N", 0.1667, 0.1667, 0.1179], ["N", 0.3333, 0.5, 0.1179], ["N", 0.5, 0.8333, 0.1179], ["N", 0.5, 0.3333, 0.1179], ["N", 0.6667, 0.6667, 0.1179], ["N", 0.8333, 1.0, 0.1179], ["N", 0.6667, 0.1667, 0.1179], ["N", 0.8333, 0.5, 0.1179], ["N", 0.0, 0.8333, 0.1179], ["N", 1.0, 0.3333, 0.1179], ["Ga", 0.1667, 0.6667, 0.1574], ["Ga", 0.3333, 1.0, 0.1574], ["Ga", 0.1667, 0.1667, 0.1574], ["Ga", 0.3333, 0.5, 0.1574], ["Ga", 0.5, 0.8333, 0.1574], ["Ga", 0.5, 0.3333, 0.1574], ["Ga", 0.6667, 0.6667, 0.1574], ["Ga", 0.8333, 1.0, 0.1574], ["Ga", 0.6667, 0.1667, 0.1574], ["Ga", 0.8333, 0.5, 0.1574], ["Ga", 0.0, 0.8333, 0.1574], ["Ga", 1.0, 0.3333, 0.1574], ["N", 0.0, 0.5, 0.1703], ["N", 0.1667, 0.8333, 0.1703], ["N", 0.0, 0.0, 0.1703], ["N", 0.1667, 0.3333, 0.1703], ["N", 0.3333, 0.6667, 0.1703], ["N", 0.3333, 0.1667, 0.1703], ["N", 0.5, 0.5, 0.1703], ["N", 0.6667, 0.8333, 0.1703], ["N", 0.5, 0.0, 0.1703], ["N", 0.6667, 0.3333, 0.1703], ["N", 0.8333, 0.6667, 0.1703], ["N", 0.8333, 0.1667, 0.1703], ["Ga", 0.0, 0.5, 0.2099], ["Ga", 0.1667, 0.8333, 0.2099], ["Ga", 0.0, 0.0, 0.2099], ["Ga", 0.1667, 0.3333, 0.2099], ["Ga", 0.3333, 0.6667, 0.2099], ["Ga", 0.3333, 0.1667, 0.2099], ["Ga", 0.5, 0.5, 0.2099], ["Ga", 0.6667, 0.8333, 0.2099], ["Ga", 0.5, 0.0, 0.2099], ["Ga", 0.6667, 0.3333, 0.2099], ["Ga", 0.8333, 0.6667, 0.2099], ["Ga", 0.8333, 0.1667, 0.2099], ["N", 0.1667, 0.6667, 0.2228], ["N", 0.3333, 1.0, 0.2228], ["N", 0.1667, 0.1667, 0.2228], ["N", 0.3333, 0.5, 0.2228], ["N", 0.5, 0.8333, 0.2228], ["N", 0.5, 0.3333, 0.2228], ["N", 0.6667, 0.6667, 0.2228], ["N", 0.8333, 1.0, 0.2228], ["N", 0.6667, 0.1667, 0.2228], ["N", 0.8333, 0.5, 0.2228], ["N", 0.0, 0.8333, 0.2228], ["N", 1.0, 0.3333, 0.2228], ["H", 0.3333, 1.0, 0.2434], ["H", 0.1667, 0.1667, 0.2434], ["H", 0.3333, 0.5, 0.2434], ["H", 0.5, 0.8333, 0.2434], ["H", 0.6667, 0.6667, 0.2434], ["H", 0.6667, 0.1667, 0.2434], ["H", 0.8333, 0.5, 0.2434], ["H", 0.0, 0.8333, 0.2434], ["H", 1.0, 0.3333, 0.2434], ["O", 0.3111, 0.6273, 0.9111], ["Sc", 0.0333, 0.0124, 0.6801], ["Zn", 0.52, 0.1277, 0.6923], ["Zn", 0.3464, 0.5027, 0.6232], ["O", 0.5277, 0.7859, 0.6989], ["O", 0.6737, 0.8312, 0.6028], ["Sc", 0.5701, 0.6643, 0.7216], ["Zn", 0.8966, 0.9383, 0.7607], ["O", 0.8574, 0.2572, 0.8096], ["O", 0.8169, 0.8238, 0.9194], ["O", 0.7463, 0.4876, 0.754], ["O", 0.6919, 0.8445, 0.7479], ["O", 0.5988, 0.6191, 0.8195], ["O", 0.8619, 0.3307, 0.6491], ["O", 0.0853, 0.719, 0.7509], ["Zn", 0.6875, 0.6864, 0.9474], ["Sc", 0.3385, 0.992, 0.6322], ["O", 0.1504, 0.8186, 0.9605], ["Sc", 0.6094, 0.4687, 0.8902], ["Sc", 0.7992, 0.6721, 0.8285], ["O", 0.5099, 0.1364, 0.6531], ["Sc", 0.8904, 0.9988, 0.8218], ["Zn", 0.4998, 0.338, 0.6254], ["O", 0.835, 0.8324, 0.7957], ["Zn", 0.3512, 0.5408, 0.9455], ["O", 0.1656, 0.0044, 0.6483], ["O", 0.7553, 0.4808, 0.9137], ["O", 0.0021, 0.4957, 0.9628], ["O", 0.1832, 0.3481, 0.9597], ["O", 0.964, 0.1453, 0.8565], ["O", 0.0692, 0.1578, 0.8041], ["O", 0.9033, 0.5094, 0.7016], ["O", 0.3569, 0.0172, 0.7191], ["O", 0.9037, 0.124, 0.7539], ["O", 0.1204, 0.0427, 0.9128], ["Sc", 0.8647, 0.178, 0.6776], ["O", 0.008, 0.508, 0.6056], ["Sc", 0.0016, 0.8285, 0.6282], ["Zn", 0.277, 0.6224, 0.8202], ["Zn", 0.562, 0.4244, 0.762], ["O", 0.5017, 0.4956, 0.6029], ["Zn", 0.3832, 0.7096, 0.6716], ["Zn", 0.4706, 0.7375, 0.8898], ["Sc", 0.6963, 0.8406, 0.6723], ["O", 0.2731, 0.4221, 0.8549], ["Zn", 0.8893, 0.6727, 0.6876], ["O", 0.675, 0.3232, 0.6054], ["O", 0.2081, 0.5343, 0.661], ["Zn", 0.4602, 0.5602, 0.8467], ["Sc", 0.2481, 0.2252, 0.9307], ["O", 0.6627, 0.8392, 0.9634], ["Zn", 0.0568, 0.2275, 0.7275], ["O", 0.3438, 0.1656, 0.6059], ["O", 0.6359, 0.9077, 0.8762], ["O", 0.7176, 0.0223, 0.6507], ["Zn", 0.5639, 0.867, 0.8388], ["O", 0.9414, 0.4021, 0.753], ["Zn", 0.0372, 0.5607, 0.7301], ["Sc", 0.1553, 0.6591, 0.938], ["Sc", 0.6143, 0.7465, 0.786], ["O", 0.5349, 0.6991, 0.6471], ["Sc", 0.8284, 0.992, 0.944], ["O", 0.6384, 0.168, 0.76], ["O", 0.0266, 0.4718, 0.9132], ["O", 0.8342, 0.6634, 0.6052], ["Sc", 0.1721, 0.4749, 0.8843], ["O", 0.0301, 0.4986, 0.861], ["Zn", 0.3257, 0.52, 0.7703], ["Zn", 0.1219, 0.3001, 0.8321], ["Zn", 0.5807, 0.4658, 0.6835], ["O", 0.9776, 0.656, 0.6512], ["Sc", 0.1532, 0.9015, 0.7314], ["Sc", 0.2239, 0.3646, 0.6787], ["Zn", 0.8343, 0.4957, 0.9489], ["O", 0.9058, 0.5901, 0.8107], ["O", 0.8342, 0.1615, 0.6033], ["O", 0.1695, 0.8356, 0.6055], ["Sc", 0.0031, 0.3152, 0.9371], ["O", 0.5069, 0.9993, 0.6052], ["O", 0.3405, 0.1887, 0.9623], ["Zn", 0.9194, 0.6019, 0.7732], ["Zn", 0.8349, 0.992, 0.621], ["Sc", 0.9289, 0.5573, 0.8883], ["Zn", 0.9962, 0.3299, 0.6198], ["Zn", 0.6569, 0.6538, 0.6232], ["Zn", 0.0485, 0.1264, 0.8892], ["Sc", 0.0003, 0.3032, 0.7792], ["O", 0.567, 0.6238, 0.8834], ["O", 0.6716, 0.3361, 0.9645], ["O", 0.8602, 0.17, 0.9639], ["O", 0.3385, 0.822, 0.6471], ["Zn", 0.3683, 0.2788, 0.7193], ["O", 0.4389, 0.3296, 0.9121], ["Zn", 0.4604, 0.1212, 0.749], ["O", 0.8444, 0.6716, 0.9625], ["O", 0.8784, 0.1311, 0.9132], ["O", 0.1496, 0.3139, 0.908], ["O", 0.1797, 0.185, 0.7037], ["Zn", 0.7347, 0.0205, 0.7285], ["O", 0.7118, 0.1582, 0.7057], ["O", 0.5193, 0.5716, 0.7595], ["Sc", 0.7561, 0.3381, 0.7311], ["O", 0.187, 0.3462, 0.7582], ["O", 0.0079, 0.003, 0.604], ["Zn", 0.1962, 0.1787, 0.7736], ["O", 0.5627, 0.3135, 0.7096], ["O", 0.6803, 0.9529, 0.8095], ["O", 0.0497, 0.7235, 0.9113], ["O", 0.3325, 0.6543, 0.6039], ["Zn", 0.7577, 0.7963, 0.8823], ["O", 0.772, 0.5541, 0.8628], ["O", 0.0441, 0.1856, 0.6549], ["O", 0.6568, 0.483, 0.6478], ["O", 0.0917, 0.0013, 0.7556], ["Zn", 0.5223, 0.3328, 0.9464], ["O", 0.162, 0.3326, 0.604], ["Zn", 0.7983, 0.0823, 0.8785], ["Sc", 0.8288, 0.4951, 0.629], ["O", 0.8625, 0.8542, 0.8498], ["O", 0.8565, 0.0085, 0.6966], ["Zn", 0.9478, 0.451, 0.825], ["O", 0.0297, 0.8549, 0.7005], ["O", 0.037, 0.3374, 0.6982], ["O", 0.7099, 0.6707, 0.6951], ["O", 0.9889, 0.9896, 0.9626], ["O", 0.1252, 0.4559, 0.8078], ["Zn", 0.1812, 0.6707, 0.6248], ["Sc", 0.0207, 0.858, 0.9348], ["Sc", 0.6696, 0.1552, 0.6286], ["O", 0.3909, 0.2475, 0.7601], ["O", 0.4127, 0.4668, 0.7026], ["O", 0.4059, 0.6895, 0.7901], ["Sc", 0.1761, 0.1748, 0.6264], ["O", 0.3103, 0.6705, 0.9636], ["O", 0.3938, 0.7143, 0.8505], ["Zn", 0.7009, 0.1199, 0.7907], ["Zn", 0.5007, 0.8223, 0.6209], ["Zn", 0.0183, 0.4866, 0.674], ["O", 0.3323, 0.3464, 0.647], ["O", 0.5098, 0.5207, 0.96], ["O", 0.8694, 0.8655, 0.6512]]}, "structure_after_r2scan": {"lattice_angstrom": [[9.567, 5.524, 0.0], [-9.567, 5.524, 0.0], [0.0, 0.0, 49.502]], "sites_fractional": [["Ga", 0.9999, 0.5009, 0.5678], ["Ga", 0.1652, 0.8329, 0.5677], ["Ga", 0.9993, 0.9996, 0.5669], ["Ga", 0.1644, 0.3328, 0.5665], ["Ga", 0.3314, 0.663, 0.5664], ["Ga", 0.3342, 0.1661, 0.5682], ["Ga", 0.4989, 0.4985, 0.566], ["Ga", 0.6666, 0.8321, 0.5661], ["Ga", 0.4989, 0.9982, 0.5674], ["Ga", 0.6656, 0.3299, 0.5676], ["Ga", 0.831, 0.6652, 0.5672], ["Ga", 0.8315, 0.1642, 0.5664], ["N", 0.1655, 0.6667, 0.5543], ["N", 0.3324, 0.9992, 0.5547], ["N", 0.1677, 0.1665, 0.5544], ["N", 0.3315, 0.4974, 0.5534], ["N", 0.4983, 0.8318, 0.554], ["N", 0.5, 0.3309, 0.5543], ["N", 0.6662, 0.6652, 0.5535], ["N", 0.8337, 0.9995, 0.5535], ["N", 0.6647, 0.1641, 0.5539], ["N", 0.8321, 0.4984, 0.5547], ["N", 0.9985, 0.832, 0.5543], ["N", 0.998, 0.3337, 0.5541], ["Ga", 0.1663, 0.6668, 0.5147], ["Ga", 0.3333, 0.0, 0.515], ["Ga", 0.1672, 0.1667, 0.5148], ["Ga", 0.3331, 0.4997, 0.5142], ["Ga", 0.4998, 0.8334, 0.5146], ["Ga", 0.5, 0.3326, 0.5147], ["Ga", 0.667, 0.6666, 0.5143], ["Ga", 0.8337, 0.0001, 0.5143], ["Ga", 0.6662, 0.1664, 0.5146], ["Ga", 0.8332, 0.4998, 0.5149], ["Ga", 0.9998, 0.8331, 0.5148], ["Ga", 0.9998, 0.3337, 0.5146], ["N", 0.0, 0.5, 0.5014], ["N", 0.1667, 0.8333, 0.5014], ["N", 0.0, 0.0, 0.5014], ["N", 0.1667, 0.3333, 0.5014], ["N", 0.3333, 0.6667, 0.5014], ["N", 0.3333, 0.1667, 0.5014], ["N", 0.5, 0.5, 0.5014], ["N", 0.6667, 0.8333, 0.5014], ["N", 0.5, 0.0, 0.5014], ["N", 0.6667, 0.3333, 0.5014], ["N", 0.8333, 0.6667, 0.5014], ["N", 0.8333, 0.1667, 0.5014], ["Ga", 0.0, 0.5, 0.4619], ["Ga", 0.1667, 0.8333, 0.4619], ["Ga", 0.0, 0.0, 0.4619], ["Ga", 0.1667, 0.3333, 0.4619], ["Ga", 0.3333, 0.6667, 0.4619], ["Ga", 0.3333, 0.1667, 0.4619], ["Ga", 0.5, 0.5, 0.4619], ["Ga", 0.6667, 0.8333, 0.4619], ["Ga", 0.5, 0.0, 0.4619], ["Ga", 0.6667, 0.3333, 0.4619], ["Ga", 0.8333, 0.6667, 0.4619], ["Ga", 0.8333, 0.1667, 0.4619], ["N", 0.1667, 0.6667, 0.4489], ["N", 0.3333, 1.0, 0.4489], ["N", 0.1667, 0.1667, 0.4489], ["N", 0.3333, 0.5, 0.4489], ["N", 0.5, 0.8333, 0.4489], ["N", 0.5, 0.3333, 0.4489], ["N", 0.6667, 0.6667, 0.4489], ["N", 0.8333, 1.0, 0.4489], ["N", 0.6667, 0.1667, 0.4489], ["N", 0.8333, 0.5, 0.4489], ["N", 0.0, 0.8333, 0.4489], ["N", 1.0, 0.3333, 0.4489], ["Ga", 0.1667, 0.6667, 0.4094], ["Ga", 0.3333, 1.0, 0.4094], ["Ga", 0.1667, 0.1667, 0.4094], ["Ga", 0.3333, 0.5, 0.4094], ["Ga", 0.5, 0.8333, 0.4094], ["Ga", 0.5, 0.3333, 0.4094], ["Ga", 0.6667, 0.6667, 0.4094], ["Ga", 0.8333, 1.0, 0.4094], ["Ga", 0.6667, 0.1667, 0.4094], ["Ga", 0.8333, 0.5, 0.4094], ["Ga", 0.0, 0.8333, 0.4094], ["Ga", 1.0, 0.3333, 0.4094], ["N", 0.0, 0.5, 0.3965], ["N", 0.1667, 0.8333, 0.3965], ["N", 0.0, 0.0, 0.3965], ["N", 0.1667, 0.3333, 0.3965], ["N", 0.3333, 0.6667, 0.3965], ["N", 0.3333, 0.1667, 0.3965], ["N", 0.5, 0.5, 0.3965], ["N", 0.6667, 0.8333, 0.3965], ["N", 0.5, 0.0, 0.3965], ["N", 0.6667, 0.3333, 0.3965], ["N", 0.8333, 0.6667, 0.3965], ["N", 0.8333, 0.1667, 0.3965], ["Ga", 0.0, 0.5, 0.3569], ["Ga", 0.1667, 0.8333, 0.3569], ["Ga", 0.0, 0.0, 0.3569], ["Ga", 0.1667, 0.3333, 0.3569], ["Ga", 0.3333, 0.6667, 0.3569], ["Ga", 0.3333, 0.1667, 0.3569], ["Ga", 0.5, 0.5, 0.3569], ["Ga", 0.6667, 0.8333, 0.3569], ["Ga", 0.5, 0.0, 0.3569], ["Ga", 0.6667, 0.3333, 0.3569], ["Ga", 0.8333, 0.6667, 0.3569], ["Ga", 0.8333, 0.1667, 0.3569], ["N", 0.1667, 0.6667, 0.344], ["N", 0.3333, 1.0, 0.344], ["N", 0.1667, 0.1667, 0.344], ["N", 0.3333, 0.5, 0.344], ["N", 0.5, 0.8333, 0.344], ["N", 0.5, 0.3333, 0.344], ["N", 0.6667, 0.6667, 0.344], ["N", 0.8333, 1.0, 0.344], ["N", 0.6667, 0.1667, 0.344], ["N", 0.8333, 0.5, 0.344], ["N", 0.0, 0.8333, 0.344], ["N", 1.0, 0.3333, 0.344], ["H", 0.3333, 1.0, 0.3234], ["H", 0.1667, 0.1667, 0.3234], ["H", 0.3333, 0.5, 0.3234], ["H", 0.5, 0.8333, 0.3234], ["H", 0.6667, 0.6667, 0.3234], ["H", 0.6667, 0.1667, 0.3234], ["H", 0.8333, 0.5, 0.3234], ["H", 0.0, 0.8333, 0.3234], ["H", 1.0, 0.3333, 0.3234], ["Ga", 0.0027, 0.5004, 0.9995], ["Ga", 0.1638, 0.8306, 0.9973], ["Ga", 1.0, 0.9994, 0.9993], ["Ga", 0.1692, 0.3346, 0.9976], ["Ga", 0.3293, 0.6682, 0.0002], ["Ga", 0.3332, 0.1704, 0.9986], ["Ga", 0.5025, 0.5038, 0.9988], ["Ga", 0.667, 0.835, 0.0003], ["Ga", 0.5006, 0.0012, 0.0063], ["Ga", 0.6677, 0.3354, 0.0006], ["Ga", 0.8382, 0.6695, 0.9997], ["Ga", 0.8393, 0.1689, 0.9998], ["N", 0.1645, 0.6687, 0.0133], ["N", 0.3317, 0.0006, 0.0116], ["N", 0.1662, 0.1679, 0.0121], ["N", 0.3351, 0.5017, 0.012], ["N", 0.4992, 0.8333, 0.0133], ["N", 0.5001, 0.3361, 0.0127], ["N", 0.6689, 0.668, 0.0125], ["N", 0.8339, 0.0004, 0.0133], ["N", 0.67, 0.1678, 0.0128], ["N", 0.8363, 0.5013, 0.0129], ["N", 0.0032, 0.8355, 0.0128], ["N", 0.0049, 0.3358, 0.0126], ["Ga", 0.1657, 0.667, 0.0522], ["Ga", 0.3304, 0.9997, 0.0523], ["Ga", 0.166, 0.1672, 0.0516], ["Ga", 0.3332, 0.4993, 0.0517], ["Ga", 0.4999, 0.8316, 0.0531], ["Ga", 0.4996, 0.3341, 0.052], ["Ga", 0.6671, 0.6662, 0.052], ["Ga", 0.834, 0.0001, 0.0523], ["Ga", 0.6691, 0.1685, 0.053], ["Ga", 0.8346, 0.501, 0.0522], ["Ga", 0.0004, 0.8337, 0.0519], ["Ga", 0.0017, 0.3343, 0.052], ["N", 0.0, 0.5, 0.0654], ["N", 0.1667, 0.8333, 0.0654], ["N", 0.0, 0.0, 0.0654], ["N", 0.1667, 0.3333, 0.0654], ["N", 0.3333, 0.6667, 0.0654], ["N", 0.3333, 0.1667, 0.0654], ["N", 0.5, 0.5, 0.0654], ["N", 0.6667, 0.8333, 0.0654], ["N", 0.5, 0.0, 0.0654], ["N", 0.6667, 0.3333, 0.0654], ["N", 0.8333, 0.6667, 0.0654], ["N", 0.8333, 0.1667, 0.0654], ["Ga", 0.0, 0.5, 0.1049], ["Ga", 0.1667, 0.8333, 0.1049], ["Ga", 0.0, 0.0, 0.1049], ["Ga", 0.1667, 0.3333, 0.1049], ["Ga", 0.3333, 0.6667, 0.1049], ["Ga", 0.3333, 0.1667, 0.1049], ["Ga", 0.5, 0.5, 0.1049], ["Ga", 0.6667, 0.8333, 0.1049], ["Ga", 0.5, 0.0, 0.1049], ["Ga", 0.6667, 0.3333, 0.1049], ["Ga", 0.8333, 0.6667, 0.1049], ["Ga", 0.8333, 0.1667, 0.1049], ["N", 0.1667, 0.6667, 0.1179], ["N", 0.3333, 1.0, 0.1179], ["N", 0.1667, 0.1667, 0.1179], ["N", 0.3333, 0.5, 0.1179], ["N", 0.5, 0.8333, 0.1179], ["N", 0.5, 0.3333, 0.1179], ["N", 0.6667, 0.6667, 0.1179], ["N", 0.8333, 1.0, 0.1179], ["N", 0.6667, 0.1667, 0.1179], ["N", 0.8333, 0.5, 0.1179], ["N", 0.0, 0.8333, 0.1179], ["N", 1.0, 0.3333, 0.1179], ["Ga", 0.1667, 0.6667, 0.1574], ["Ga", 0.3333, 1.0, 0.1574], ["Ga", 0.1667, 0.1667, 0.1574], ["Ga", 0.3333, 0.5, 0.1574], ["Ga", 0.5, 0.8333, 0.1574], ["Ga", 0.5, 0.3333, 0.1574], ["Ga", 0.6667, 0.6667, 0.1574], ["Ga", 0.8333, 1.0, 0.1574], ["Ga", 0.6667, 0.1667, 0.1574], ["Ga", 0.8333, 0.5, 0.1574], ["Ga", 0.0, 0.8333, 0.1574], ["Ga", 1.0, 0.3333, 0.1574], ["N", 0.0, 0.5, 0.1703], ["N", 0.1667, 0.8333, 0.1703], ["N", 0.0, 0.0, 0.1703], ["N", 0.1667, 0.3333, 0.1703], ["N", 0.3333, 0.6667, 0.1703], ["N", 0.3333, 0.1667, 0.1703], ["N", 0.5, 0.5, 0.1703], ["N", 0.6667, 0.8333, 0.1703], ["N", 0.5, 0.0, 0.1703], ["N", 0.6667, 0.3333, 0.1703], ["N", 0.8333, 0.6667, 0.1703], ["N", 0.8333, 0.1667, 0.1703], ["Ga", 0.0, 0.5, 0.2099], ["Ga", 0.1667, 0.8333, 0.2099], ["Ga", 0.0, 0.0, 0.2099], ["Ga", 0.1667, 0.3333, 0.2099], ["Ga", 0.3333, 0.6667, 0.2099], ["Ga", 0.3333, 0.1667, 0.2099], ["Ga", 0.5, 0.5, 0.2099], ["Ga", 0.6667, 0.8333, 0.2099], ["Ga", 0.5, 0.0, 0.2099], ["Ga", 0.6667, 0.3333, 0.2099], ["Ga", 0.8333, 0.6667, 0.2099], ["Ga", 0.8333, 0.1667, 0.2099], ["N", 0.1667, 0.6667, 0.2228], ["N", 0.3333, 1.0, 0.2228], ["N", 0.1667, 0.1667, 0.2228], ["N", 0.3333, 0.5, 0.2228], ["N", 0.5, 0.8333, 0.2228], ["N", 0.5, 0.3333, 0.2228], ["N", 0.6667, 0.6667, 0.2228], ["N", 0.8333, 1.0, 0.2228], ["N", 0.6667, 0.1667, 0.2228], ["N", 0.8333, 0.5, 0.2228], ["N", 0.0, 0.8333, 0.2228], ["N", 1.0, 0.3333, 0.2228], ["H", 0.3333, 1.0, 0.2434], ["H", 0.1667, 0.1667, 0.2434], ["H", 0.3333, 0.5, 0.2434], ["H", 0.5, 0.8333, 0.2434], ["H", 0.6667, 0.6667, 0.2434], ["H", 0.6667, 0.1667, 0.2434], ["H", 0.8333, 0.5, 0.2434], ["H", 0.0, 0.8333, 0.2434], ["H", 1.0, 0.3333, 0.2434], ["O", 0.3125, 0.6163, 0.913], ["Sc", 0.0214, 0.0077, 0.6805], ["Zn", 0.4955, 0.1147, 0.6925], ["Zn", 0.3389, 0.5008, 0.6231], ["O", 0.51, 0.7808, 0.6995], ["O", 0.6676, 0.8308, 0.6032], ["Sc", 0.5452, 0.6552, 0.7229], ["Zn", 0.872, 0.9139, 0.7595], ["O", 0.8325, 0.239, 0.8104], ["O", 0.8139, 0.8183, 0.919], ["O", 0.7117, 0.466, 0.7533], ["O", 0.6649, 0.8265, 0.7495], ["O", 0.5851, 0.5872, 0.8189], ["O", 0.8498, 0.3278, 0.6493], ["O", 0.0699, 0.6706, 0.7431], ["Zn", 0.6854, 0.6836, 0.9471], ["Sc", 0.3283, 0.9895, 0.6323], ["O", 0.1483, 0.8141, 0.9603], ["Sc", 0.615, 0.455, 0.8886], ["Sc", 0.7891, 0.6476, 0.8256], ["O", 0.4992, 0.1315, 0.6531], ["Sc", 0.8712, 0.9686, 0.8221], ["Zn", 0.4903, 0.3365, 0.6254], ["O", 0.8114, 0.808, 0.7951], ["Zn", 0.3482, 0.5352, 0.9465], ["O", 0.155, 0.0029, 0.6484], ["O", 0.7649, 0.4783, 0.9122], ["O", 0.0014, 0.4924, 0.9617], ["O", 0.1817, 0.3449, 0.9595], ["O", 0.9518, 0.1225, 0.8562], ["O", 0.0437, 0.1283, 0.8031], ["O", 0.8764, 0.4953, 0.6998], ["O", 0.3377, 0.0054, 0.7188], ["O", 0.8825, 0.1023, 0.7534], ["O", 0.1195, 0.0372, 0.9123], ["Sc", 0.8469, 0.1749, 0.6796], ["O", 0.0006, 0.5047, 0.6058], ["Sc", 0.992, 0.8259, 0.6286], ["Zn", 0.2376, 0.5855, 0.8271], ["Zn", 0.531, 0.4128, 0.7635], ["O", 0.4956, 0.4958, 0.603], ["Zn", 0.3691, 0.707, 0.6718], ["Zn", 0.4756, 0.7219, 0.8924], ["Sc", 0.6847, 0.84, 0.6744], ["O", 0.2554, 0.4006, 0.8525], ["Zn", 0.8669, 0.6638, 0.6891], ["O", 0.6665, 0.3206, 0.6053], ["O", 0.1911, 0.531, 0.6613], ["Zn", 0.4476, 0.5367, 0.8458], ["Sc", 0.2495, 0.2206, 0.9295], ["O", 0.6625, 0.837, 0.9633], ["Zn", 0.0361, 0.2071, 0.7276], ["O", 0.3355, 0.1652, 0.6062], ["O", 0.6289, 0.8887, 0.8763], ["O", 0.7085, 0.0234, 0.6519], ["Zn", 0.5301, 0.8319, 0.8402], ["O", 0.9006, 0.3758, 0.7529], ["Zn", 0.0327, 0.4998, 0.7253], ["Sc", 0.1564, 0.6558, 0.9376], ["Sc", 0.5897, 0.7249, 0.7878], ["O", 0.5247, 0.6995, 0.6475], ["Sc", 0.8276, 0.9888, 0.9436], ["O", 0.5802, 0.069, 0.7631], ["O", 0.0297, 0.4672, 0.9108], ["O", 0.8281, 0.6621, 0.6051], ["Sc", 0.1821, 0.4762, 0.8833], ["O", 0.0522, 0.5139, 0.8573], ["Zn", 0.2893, 0.4972, 0.7762], ["Zn", 0.1022, 0.272, 0.8305], ["Zn", 0.5551, 0.464, 0.6821], ["O", 0.9661, 0.65, 0.6513], ["Sc", 0.1342, 0.8681, 0.7303], ["Sc", 0.2089, 0.3639, 0.6793], ["Zn", 0.834, 0.4949, 0.948], ["O", 0.8965, 0.5712, 0.8063], ["O", 0.8277, 0.1586, 0.6038], ["O", 0.1601, 0.8336, 0.6054], ["Sc", 0.0034, 0.3119, 0.9358], ["O", 0.4997, 0.997, 0.6054], ["O", 0.34, 0.1876, 0.9621], ["Zn", 0.9062, 0.557, 0.7683], ["Zn", 0.8265, 0.9902, 0.6223], ["Sc", 0.9375, 0.5552, 0.8861], ["Zn", 0.9887, 0.3256, 0.6211], ["Zn", 0.649, 0.6553, 0.6239], ["Zn", 0.0456, 0.1222, 0.889], ["Sc", 0.9676, 0.2773, 0.7783], ["O", 0.5675, 0.6063, 0.8825], ["O", 0.6714, 0.3368, 0.964], ["O", 0.8614, 0.1677, 0.9634], ["O", 0.3254, 0.8179, 0.6469], ["Zn", 0.3508, 0.2673, 0.7195], ["O", 0.4424, 0.32, 0.9112], ["Zn", 0.4365, 0.0949, 0.7511], ["O", 0.843, 0.6692, 0.9622], ["O", 0.8776, 0.1267, 0.9124], ["O", 0.1524, 0.3097, 0.9073], ["O", 0.1641, 0.1813, 0.7034], ["Zn", 0.689, 0.0169, 0.7365], ["O", 0.6924, 0.1545, 0.7073], ["O", 0.4813, 0.5546, 0.7605], ["Sc", 0.7337, 0.3497, 0.7248], ["O", 0.1608, 0.3247, 0.7591], ["O", 0.0012, 0.0021, 0.6044], ["Zn", 0.1681, 0.15, 0.772], ["O", 0.5397, 0.3064, 0.7067], ["O", 0.6602, 0.9243, 0.8132], ["O", 0.0517, 0.7196, 0.9107], ["O", 0.3264, 0.6527, 0.6038], ["Zn", 0.7555, 0.783, 0.8816], ["O", 0.7718, 0.5269, 0.8603], ["O", 0.0347, 0.1909, 0.6556], ["O", 0.6459, 0.4833, 0.6476], ["O", 0.0675, 0.9678, 0.7544], ["Zn", 0.5208, 0.3312, 0.9463], ["O", 0.1557, 0.3315, 0.6041], ["Zn", 0.7885, 0.064, 0.8785], ["Sc", 0.8155, 0.4919, 0.6285], ["O", 0.8556, 0.8251, 0.8489], ["O", 0.8489, 0.0088, 0.6962], ["Zn", 0.9354, 0.4382, 0.8235], ["O", 0.0158, 0.8454, 0.6992], ["O", 0.0285, 0.3468, 0.702], ["O", 0.6899, 0.6666, 0.6959], ["O", 0.9875, 0.9852, 0.9622], ["O", 0.1061, 0.4284, 0.806], ["Zn", 0.1733, 0.6679, 0.6239], ["Sc", 0.0187, 0.8519, 0.9342], ["Sc", 0.6611, 0.1532, 0.6291], ["O", 0.3701, 0.2258, 0.7598], ["O", 0.3936, 0.4603, 0.7027], ["O", 0.3839, 0.6626, 0.7986], ["Sc", 0.1668, 0.174, 0.6271], ["O", 0.3095, 0.6685, 0.964], ["O", 0.3717, 0.6827, 0.8562], ["Zn", 0.6707, 0.0921, 0.7956], ["Zn", 0.4932, 0.8209, 0.6211], ["Zn", 0.0039, 0.5013, 0.6708], ["O", 0.3231, 0.3473, 0.6476], ["O", 0.5091, 0.5177, 0.96], ["O", 0.856, 0.8616, 0.651]]}, "definitions": "The barrier for holes is the channel's valence edge less the insulator's, and that for electrons is the insulator's conduction edge less the channel's. By our own rule, the glass's valence edge passes over one filled level for every 20 anions, which in oxides usually puts it 0.2 to 0.7 eV under the highest, and with nitrogen can put it further. Its conduction edge passes over up to as many empty levels that are spread over fewer than ten atoms.", "run_times": ["r²SCAN and HSE06 on the channel's crystal (4 atoms): 11 s on 16 vCPUs (Intel Xeon).", "melt, quench and vibrations of the glass with PET-MAD, 6 runs (121 atoms): 1,532 to 2,779 s each on 4 vCPUs (AMD EPYC, Intel Xeon).", "r²SCAN relaxation of the glass in the DFT code, 6 runs (121 atoms): 198 to 556 s each on 16 vCPUs (AMD EPYC, Intel Xeon).", "levels of the glass in the DFT code, once with HSE06 and twice with dielectric-dependent PBE0, 6 runs (121 atoms): 420 to 1,261 s each on 16 vCPUs (AMD EPYC, Intel Xeon).", "melt and quench of the insulator on the channel with PET-MAD, 10 runs (309 atoms): 1,055 to 1,613 s each on 16 vCPUs (AMD EPYC, Intel Xeon).", "r²SCAN relaxation of the stack in the DFT code, 10 runs (399 atoms): 296 to 3,161 s each on 16 vCPUs (AMD EPYC, Intel Xeon)."]}